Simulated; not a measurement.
{"formula": "Sr2Pt4Ge3Bi", "space_group": "P-4m2", "property": "orbital make-up of the electronic states", "method": {"name": "r²SCAN, with Löwdin's projections of the states", "program": "our DFT code", "known_error": "In our tests on 61 crystals, our DFT code and VASP agreed within 0.05 eV on a centre and 1 point on a share nine times in ten, but another choice of orbitals often changes a share by 10 to 60% of itself, and typically moves a centre by 0.1 eV, or by 0.3 for an early metal's d and 0.7 for a metal's p."}, "notes": ["Our DFT code projects the states on free atoms' orbitals, made orthogonal by Löwdin's method, and our own script averages over energy, so counts and shares are approximate.", "A shell's centre is the mean energy of the middle 80% of its filled states, over all its element's atoms, and its marks are the means around their 10% and 90% points. Its count includes its share of the bonds, so a formally empty shell has one too.", "Energies are from the Fermi level, and states are counted down to −12 eV, or −17 for Ge 4s, Ge 4p, Bi 6s and Bi 6p. A shell may have gaps between its marks, so its centre is a mean and needn't be a level. Weight in a distant band can pull a mark far out, and the centre too.", "Densities of states are of both spins, and are converged to about 5%, except beside narrow peaks and in dips. Those at the Fermi level are averaged over about 0.1 eV, so beside a steep edge they take in its tail.", "The rest of the states lies in shells that aren't named, such as most elements' outer s, or in no orbital, as between the atoms. Most metals' empty p shells aren't projected on, so their neighbours' counts and shares take in part of that weight.", "The empty d shell of Sr is projected on for the shares, and not for the counts.", "The d shell of Sr is wide enough to take in part of the neighbours' states, so its weight at the Fermi level can be too high.", "These states are calculated without spin–orbit coupling, which would split Bi 6p and Pt 5d."], "structure": {"cell": {"a": 4.543, "c": 10.243}, "sites": [["Sr", "2g", 0, 0.5, 0.2407], ["Pt", "1a", 0, 0, 0], ["Pt", "1b", 0.5, 0.5, 0], ["Pt", "2g", 0, 0.5, 0.6466], ["Ge", "1c", 0.5, 0.5, 0.5], ["Ge", "2g", 0, 0.5, 0.8867], ["Bi", "1d", 0, 0, 0.5]], "relaxed_in": "r²SCAN", "starting_structure": "a calculated one from the Alexandria database"}, "values": {"filled_shells": {"Pt 5d": {"electrons_per_atom": 9.1, "centre_eV": -3.55, "lower_mark_eV": -5.2, "upper_mark_eV": -1.8}, "Ge 4s": {"electrons_per_atom": 1.6, "centre_eV": -8.94, "lower_mark_eV": -10.5, "upper_mark_eV": -2.4}, "Ge 4p": {"electrons_per_atom": 3.0, "centre_eV": -3.71, "lower_mark_eV": -6.0, "upper_mark_eV": -0.6}, "Bi 6s": {"electrons_per_atom": 1.8, "centre_eV": -11.52, "lower_mark_eV": -12.8, "upper_mark_eV": -4.2}, "Bi 6p": {"electrons_per_atom": 3.4, "centre_eV": -3.81, "lower_mark_eV": -7.2, "upper_mark_eV": -0.7}}, "states_at_the_fermi_level_per_eV_per_atom": 0.45, "mean_states_per_eV_per_atom_in_ranges_from_the_fermi_level": {"−1.5 to 0 eV": 0.46, "−0.3 to 0 eV": 0.45, "0 to 0.3 eV": 0.44, "0 to 1.5 eV": 0.38}, "shares_at_the_fermi_level_percent": {"Ge 4p": 33, "Pt 5d": 29, "Sr 4d": 17, "Bi 6p": 7, "Ge 4s": 4, "Bi 6s": 1, "the rest": 8}, "states_at_the_fermi_level_per_eV_per_atom_of_its_element": {"Sr 4d": 0.37, "Pt 5d": 0.32, "Ge 4s": 0.063, "Ge 4p": 0.49, "Bi 6s": 0.061, "Bi 6p": 0.32}}, "ground_state": {"method": "r²SCAN", "program": "our DFT code", "energy_above_hull_meV_per_atom": 57, "magnetic_order": "none"}, "notes_on_the_results": {"notes": ["Within 1.5 eV of the Fermi level the density of states, per eV and atom and averaged over about 0.1 eV, is highest (0.63) at −0.90 eV. Within 1.5 eV of the Fermi level it is lowest (0.26) at +1.35 eV."]}, "run_times": {"this_property": ["Our DFT code, r²SCAN single point with density of states, 2 runs (10 atoms, 256 k-points, 1,575-point k-mesh for the density of states): 36 to 38 s each on 16 vCPUs (AMD EPYC).", "Of these, the runs added for the analysis of the shells (methods run: r²SCAN) used 10 vCPU-minutes.", "Of these, the runs added for the analysis of the Fermi level (methods run: r²SCAN) used 9.6 vCPU-minutes.", "A calculation may also rest on runs that weren't added for it."]}}